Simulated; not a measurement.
{"material": "TiAl(101) on NbN(001) (rock salt structure)", "family": "metal films on ceramics with which they would react", "design": {"metal": "TiAl(101)", "substrate": "NbN(001)"}, "interface": "TiAl(101) on NbN(001) (rock salt structure)", "metal_structure": "L1₀", "model": "A clean film on a clean face, at 0 K. It is strained to a common cell with at least six of its atoms to a layer, and never to a smaller one or a multiple of that, even where the two lattices match, so it usually meets the face at many different sites. The work of adhesion is the work to part them, or twice the metal's surface energy if that is less. The contact angle follows from it by the Young–Dupré equation.", "method": "r²SCAN+rVV10 with PAW at 450 eV, in the DFT code. The learned potential PET-MAD searched for the face's reconstruction and the film's placing, and DFT relaxed the lowest that it found, with the ceramic's lower half held and the film's outer layers rigid. There is no dipole correction. Each material's crystal and surface energy, and an insulator's band edges, were calculated once beforehand, and aren't among this design's timed runs.", "check_against_measurements": {"summary": "This method failed its check. On 45 pairs that would react, changes in the work of adhesion were 1.3 J/m² from those of liquid drops, mostly read at second hand, where 0.45 was allowed and predicting none gives 0.94. Under half of the large changes had the right sign. The drops' works were divided by 0.78, for temperature. A real drop lies on the products of its reaction, while this film lies on the unreacted crystal. The angle was not scored, and the height and any barrier are unchecked.", "properties": {}}, "warnings": ["The film is perfectly ordered, and none of its elements is let gather at a face. Its contact angle is only formal."], "work_of_adhesion_J_per_m2": 2.49, "work_to_part_J_per_m2": 2.49, "work_to_part_before_sides_relax_J_per_m2": 3.66, "work_to_part_by_PET_MAD_J_per_m2": 1.77, "given_back_as_sides_relax_J_per_m2": {"film": 0.47, "ceramic": 0.7}, "contact_angle_degrees": 77, "metal_surface_energy_J_per_m2": 2.05, "ceramic_surface_energy_mean_of_both_faces_J_per_m2": 1.52, "first_layer_above_highest_ceramic_atom_angstrom": 1.95, "first_layer_to_nearest_ceramic_atom": {"Al–N": {"least_angstrom": 2.37, "mean_angstrom": 2.82, "film_atoms": 8, "film_atoms_near_the_least": 3, "near_means_within_angstrom": 0.35}, "Al–Nb": {"least_angstrom": 2.75, "mean_angstrom": 2.85, "film_atoms": 8, "film_atoms_near_the_least": 8, "near_means_within_angstrom": 0.35}, "Ti–N": {"least_angstrom": 2.06, "mean_angstrom": 2.41, "film_atoms": 8, "film_atoms_near_the_least": 5, "near_means_within_angstrom": 0.35}, "Ti–Nb": {"least_angstrom": 2.52, "mean_angstrom": 2.78, "film_atoms": 8, "film_atoms_near_the_least": 5, "near_means_within_angstrom": 0.35}}, "in_the_top_angstrom_of_a_cell_of_the_bare_face": "1 N and 1 Nb", "area_angstrom2": 106.6, "film_principal_strains": [0.0031, -0.0401], "angle_as_laid_between_film_shortest_in_plane_bond_and_face_shortest_repeat_degrees": 33.7, "k_mesh": [3, 3, 1], "crystals": ["TiAl is indexed in P4/mmm, with a = 2.806 Å, c = 4.057 Å, as DFT relaxed it. It started from the Materials Project's entry mp-1953, which PET-MAD relaxed first."], "structure_relaxed_by_PET_MAD": {"cell_angstrom": [[3.113, 9.34, 0.0], [-9.34, 6.227, 0.0], [0.0, 0.0, 27.283]], "elements": ["N", "N", "N", "N", "N", "N", "N", "N", "N", "N", "N", "Nb", "Nb", "Nb", "Nb", "Nb", "Nb", "Nb", "Nb", "Nb", "Nb", "Nb", "N", "N", "N", "N", "N", "N", "N", "N", "N", "N", "N", "Nb", "Nb", "Nb", "Nb", "Nb", "Nb", "Nb", "Nb", "Nb", "Nb", "Nb", "N", "N", "N", "N", "N", "N", "N", "N", "N", "N", "N", "Nb", "Nb", "Nb", "Nb", "Nb", "Nb", "Nb", "Nb", "Nb", "Nb", "Nb", "N", "N", "N", "N", "N", "N", "N", "N", "N", "N", "N", "Nb", "Nb", "Nb", "Nb", "Nb", "Nb", "Nb", "Nb", "Nb", "Nb", "Nb", "Ti", "Ti", "Ti", "Ti", "Ti", "Ti", "Ti", "Ti", "Al", "Al", "Al", "Al", "Al", "Al", "Al", "Al", "Ti", "Ti", "Ti", "Ti", "Ti", "Ti", "Ti", "Ti", "Al", "Al", "Al", "Al", "Al", "Al", "Al", "Al", "Ti", "Ti", "Ti", "Ti", "Ti", "Ti", "Ti", "Ti", "Al", "Al", "Al", "Al", "Al", "Al", "Al", "Al", "Ti", "Ti", "Ti", "Ti", "Ti", "Ti", "Ti", "Ti", "Al", "Al", "Al", "Al", "Al", "Al", "Al", "Al"], "positions_angstrom": [[-4.687, 7.791, 5.5], [-4.687, 10.904, 5.5], [-4.687, 14.018, 5.5], [-1.573, 4.677, 5.5], [-1.573, 7.791, 5.5], [-1.573, 10.904, 5.5], [-4.687, 4.677, 5.5], [-7.8, 7.791, 5.5], [1.54, 4.677, 5.5], [1.54, 7.791, 5.5], [-1.573, 1.564, 5.5], [-6.245, 6.233, 5.794], [-6.245, 9.346, 5.794], [-6.245, 12.46, 5.794], [-3.132, 3.12, 5.794], [-3.132, 6.233, 5.794], [-3.132, 9.346, 5.794], [-3.132, 12.46, 5.794], [3.095, 9.346, 5.794], [-0.018, 3.12, 5.794], [-0.018, 6.233, 5.794], [-0.018, 9.346, 5.794], [-6.227, 6.227, 7.846], [-6.227, 9.34, 7.846], [-6.227, 12.454, 7.846], [-3.113, 3.114, 7.846], [-3.113, 6.227, 7.846], [-3.113, 9.34, 7.846], [-3.113, 12.454, 7.846], [0.0, 0.0, 7.846], [0.0, 3.114, 7.846], [0.0, 6.227, 7.846], [0.0, 9.34, 7.846], [-4.67, 7.784, 7.847], [-4.67, 10.897, 7.847], [-4.67, 14.01, 7.847], [-1.557, 4.67, 7.847], [-1.557, 7.784, 7.847], [-1.557, 10.897, 7.847], [-4.67, 4.67, 7.847], [-7.784, 7.784, 7.847], [1.557, 4.67, 7.847], [1.557, 7.784, 7.847], [-1.557, 1.557, 7.847], [-4.621, 7.763, 9.983], [-4.824, 10.909, 10.05], [-4.687, 13.98, 10.05], [-1.464, 4.802, 10.086], [-1.673, 7.773, 9.992], [-1.474, 10.924, 10.043], [-4.823, 4.628, 10.055], [-7.87, 7.881, 10.062], [1.515, 4.622, 10.031], [1.622, 7.914, 10.066], [-1.621, 1.494, 10.03], [-6.336, 6.33, 10.21], [-6.217, 9.258, 10.283], [-6.408, 12.471, 10.066], [-3.058, 3.228, 10.213], [-3.172, 6.086, 10.088], [-3.162, 9.445, 10.252], [-3.162, 12.332, 10.234], [0.054, 0.044, 10.416], [-0.11, 3.133, 10.112], [0.072, 6.357, 10.237], [-0.025, 9.246, 10.25], [-6.186, 6.174, 12.353], [-6.192, 9.394, 12.42], [-6.306, 12.406, 12.153], [-3.203, 2.965, 12.363], [-3.062, 6.321, 12.2], [-3.184, 9.232, 12.492], [-3.076, 12.592, 12.374], [-9.381, 6.242, 12.74], [0.091, 3.195, 12.176], [-0.09, 6.181, 12.409], [-0.021, 9.406, 12.417], [-4.729, 7.731, 12.206], [-4.581, 10.96, 12.299], [-4.758, 13.962, 12.288], [-1.676, 4.585, 12.36], [-1.515, 7.859, 12.22], [-1.718, 10.801, 12.301], [-4.517, 4.739, 12.298], [-7.756, 7.726, 12.35], [-7.796, 10.931, 12.841], [1.498, 7.817, 12.347], [-1.493, 1.686, 12.266], [-4.205, 25.575, 14.798], [-6.806, 21.783, 14.506], [-6.516, 27.374, 14.512], [-9.377, 23.305, 14.654], [-9.156, 28.554, 14.438], [-11.944, 24.888, 14.444], [-11.353, 30.364, 14.849], [-4.678, 20.215, 15.317], [-4.447, 22.882, 15.065], [-7.127, 19.024, 14.854], [-6.784, 24.54, 14.667], [-9.448, 20.615, 14.884], [-9.145, 25.959, 14.864], [-11.94, 22.047, 14.535], [-11.624, 27.585, 14.832], [-14.239, 23.748, 15.074], [-6.105, 23.035, 17.158], [-8.841, 19.112, 17.162], [-8.427, 24.542, 17.119], [-11.16, 20.665, 17.046], [-10.752, 26.095, 17.1], [-13.469, 22.198, 17.183], [-13.053, 27.718, 17.284], [-6.479, 17.618, 17.182], [-3.566, 24.231, 17.188], [-6.39, 20.353, 17.236], [-5.913, 25.759, 17.058], [-8.619, 21.857, 17.08], [-8.224, 27.29, 17.03], [-10.956, 23.377, 17.013], [-10.529, 28.819, 17.096], [-13.204, 24.906, 17.251], [-5.156, 24.311, 19.475], [-7.881, 20.419, 19.475], [-7.492, 25.867, 19.475], [-10.216, 21.976, 19.475], [-9.827, 27.424, 19.475], [-12.551, 23.532, 19.475], [-12.162, 28.981, 19.475], [-5.546, 18.862, 19.475], [-2.627, 25.478, 19.475], [-5.351, 21.586, 19.475], [-4.962, 27.035, 19.475], [-7.686, 23.143, 19.475], [-7.297, 28.592, 19.475], [-10.021, 24.7, 19.475], [-9.632, 30.148, 19.475], [-12.356, 26.256, 19.475], [-4.275, 25.57, 21.782], [-6.999, 21.678, 21.782], [-6.61, 27.127, 21.782], [-9.334, 23.235, 21.782], [-8.945, 28.684, 21.782], [-11.669, 24.792, 21.782], [-11.28, 30.24, 21.782], [-4.664, 20.122, 21.782], [-4.469, 22.846, 21.782], [-7.194, 18.954, 21.782], [-6.804, 24.402, 21.782], [-9.529, 20.511, 21.782], [-9.14, 25.959, 21.782], [-11.864, 22.067, 21.782], [-11.475, 27.516, 21.782], [-14.199, 23.624, 21.782]]}, "structure_relaxed_by_DFT": {"cell_angstrom": [[3.113, 9.34, 0.0], [-9.34, 6.227, 0.0], [0.0, 0.0, 27.283]], "elements": ["N", "N", "N", "N", "N", "N", "N", "N", "N", "N", "N", "Nb", "Nb", "Nb", "Nb", "Nb", "Nb", "Nb", "Nb", "Nb", "Nb", "Nb", "N", "N", "N", "N", "N", "N", "N", "N", "N", "N", "N", "Nb", "Nb", "Nb", "Nb", "Nb", "Nb", "Nb", "Nb", "Nb", "Nb", "Nb", "N", "N", "N", "N", "N", "N", "N", "N", "N", "N", "N", "Nb", "Nb", "Nb", "Nb", "Nb", "Nb", "Nb", "Nb", "Nb", "Nb", "Nb", "N", "N", "N", "N", "N", "N", "N", "N", "N", "N", "N", "Nb", "Nb", "Nb", "Nb", "Nb", "Nb", "Nb", "Nb", "Nb", "Nb", "Nb", "Ti", "Ti", "Ti", "Ti", "Ti", "Ti", "Ti", "Ti", "Al", "Al", "Al", "Al", "Al", "Al", "Al", "Al", "Ti", "Ti", "Ti", "Ti", "Ti", "Ti", "Ti", "Ti", "Al", "Al", "Al", "Al", "Al", "Al", "Al", "Al", "Ti", "Ti", "Ti", "Ti", "Ti", "Ti", "Ti", "Ti", "Al", "Al", "Al", "Al", "Al", "Al", "Al", "Al", "Ti", "Ti", "Ti", "Ti", "Ti", "Ti", "Ti", "Ti", "Al", "Al", "Al", "Al", "Al", "Al", "Al", "Al"], "positions_angstrom": [[-4.687, 7.791, 5.5], [-4.687, 10.904, 5.5], [-4.687, 14.018, 5.5], [-1.573, 4.677, 5.5], [-1.573, 7.791, 5.5], [-1.573, 10.904, 5.5], [-4.687, 4.677, 5.5], [-7.8, 7.791, 5.5], [1.54, 4.677, 5.5], [1.54, 7.791, 5.5], [-1.573, 1.564, 5.5], [-6.245, 6.233, 5.794], [-6.245, 9.346, 5.794], [-6.245, 12.46, 5.794], [-3.132, 3.12, 5.794], [-3.132, 6.233, 5.794], [-3.132, 9.346, 5.794], [-3.132, 12.46, 5.794], [3.095, 9.346, 5.794], [-0.018, 3.12, 5.794], [-0.018, 6.233, 5.794], [-0.018, 9.346, 5.794], [-6.227, 6.227, 7.846], [-6.227, 9.34, 7.846], [-6.227, 12.454, 7.846], [-3.113, 3.114, 7.846], [-3.113, 6.227, 7.846], [-3.113, 9.34, 7.846], [-3.113, 12.454, 7.846], [0.0, 0.0, 7.846], [0.0, 3.114, 7.846], [0.0, 6.227, 7.846], [0.0, 9.34, 7.846], [-4.67, 7.784, 7.847], [-4.67, 10.897, 7.847], [-4.67, 14.01, 7.847], [-1.557, 4.67, 7.847], [-1.557, 7.784, 7.847], [-1.557, 10.897, 7.847], [-4.67, 4.67, 7.847], [-7.784, 7.784, 7.847], [1.557, 4.67, 7.847], [1.557, 7.784, 7.847], [-1.557, 1.557, 7.847], [-4.589, 7.743, 9.978], [-4.779, 10.895, 10.038], [-4.658, 14.02, 10.069], [-1.444, 4.769, 10.058], [-1.698, 7.786, 9.978], [-1.475, 10.898, 10.048], [-4.767, 4.647, 10.042], [-7.852, 7.889, 10.045], [1.546, 4.679, 10.062], [1.673, 7.858, 10.053], [-1.584, 1.472, 10.022], [-6.305, 6.344, 10.131], [-6.192, 9.273, 10.238], [-6.288, 12.468, 10.055], [-3.052, 3.178, 10.166], [-3.11, 6.08, 10.097], [-3.165, 9.423, 10.248], [-3.133, 12.363, 10.199], [0.076, 0.048, 10.373], [-0.108, 3.122, 10.104], [0.044, 6.385, 10.222], [0.003, 9.191, 10.146], [-6.106, 6.178, 12.22], [-6.236, 9.404, 12.375], [-6.262, 12.378, 12.132], [-3.188, 2.928, 12.362], [-3.111, 6.33, 12.234], [-3.116, 9.173, 12.554], [-3.076, 12.608, 12.353], [-9.396, 6.278, 12.774], [0.108, 3.199, 12.171], [-0.03, 6.187, 12.389], [-0.021, 9.368, 12.261], [-4.73, 7.823, 12.158], [-4.543, 10.932, 12.265], [-4.727, 13.99, 12.296], [-1.684, 4.584, 12.3], [-1.473, 7.786, 12.144], [-1.751, 10.82, 12.273], [-4.466, 4.659, 12.256], [-7.756, 7.676, 12.312], [-7.803, 10.936, 12.754], [1.604, 7.823, 12.332], [-1.508, 1.716, 12.234], [-4.23, 25.596, 14.721], [-6.804, 21.768, 14.436], [-6.518, 27.362, 14.467], [-9.352, 23.29, 14.545], [-9.141, 28.559, 14.427], [-11.978, 24.904, 14.374], [-11.385, 30.376, 14.785], [-4.684, 20.204, 15.271], [-4.469, 22.898, 15.03], [-7.117, 19.024, 14.802], [-6.792, 24.529, 14.677], [-9.468, 20.611, 14.839], [-9.15, 25.951, 14.835], [-11.952, 22.056, 14.538], [-11.65, 27.603, 14.754], [-14.233, 23.74, 15.022], [-6.134, 23.025, 17.125], [-8.875, 19.103, 17.123], [-8.469, 24.53, 17.081], [-11.178, 20.669, 17.013], [-10.779, 26.1, 17.05], [-13.48, 22.187, 17.149], [-13.06, 27.725, 17.229], [-6.484, 17.626, 17.123], [-3.591, 24.234, 17.12], [-6.411, 20.34, 17.178], [-5.934, 25.744, 17.0], [-8.644, 21.85, 17.01], [-8.252, 27.276, 16.994], [-10.974, 23.371, 16.959], [-10.548, 28.817, 17.032], [-13.229, 24.902, 17.198], [-5.172, 24.308, 19.412], [-7.896, 20.417, 19.412], [-7.507, 25.865, 19.412], [-10.231, 21.973, 19.412], [-9.842, 27.422, 19.412], [-12.566, 23.53, 19.412], [-12.177, 28.979, 19.412], [-5.561, 18.86, 19.412], [-2.642, 25.476, 19.412], [-5.367, 21.584, 19.412], [-4.977, 27.033, 19.412], [-7.702, 23.141, 19.412], [-7.312, 28.589, 19.412], [-10.037, 24.698, 19.412], [-9.648, 30.146, 19.412], [-12.372, 26.254, 19.412], [-4.29, 25.568, 21.72], [-7.015, 21.676, 21.72], [-6.626, 27.125, 21.72], [-9.35, 23.233, 21.72], [-8.961, 28.681, 21.72], [-11.685, 24.79, 21.72], [-11.296, 30.238, 21.72], [-4.68, 20.119, 21.72], [-4.485, 22.844, 21.72], [-7.209, 18.952, 21.72], [-6.82, 24.4, 21.72], [-9.544, 20.508, 21.72], [-9.155, 25.957, 21.72], [-11.879, 22.065, 21.72], [-11.49, 27.514, 21.72], [-14.214, 23.622, 21.72]]}, "notes_on_the_results": {"warnings": ["The ceramic's top, from which the height is taken, is at its highest N, and 0.24 Å above the bare face's. Of the atoms in its outer 1 Å, 2 of 11 N have risen by 0.10 to 0.30 Å, 8 of 11 Nb have risen by 0.12 to 0.60 Å and 4 of 11 N have sunk by 0.18 to 0.41 Å. The rest have kept their heights within 0.1 Å.", "By PET-MAD's energies of known phases, these two would react, by 0.28 eV an atom. This is their contact before any new phase has grown."]}, "run_times": ["search of a film's placings with PET-MAD (152 atoms): 202 s on 16 vCPUs (AMD EPYC).", "r²SCAN+rVV10 relaxation of a slab, 5 runs (64 to 152 atoms): 111 to 754 s each on 16 vCPUs (Intel Xeon)."]}